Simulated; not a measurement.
{"formula": "C15H14F2O3S", "space_group": "P-1", "property": "electric field gradients and quadrupole couplings", "method": {"name": "r²SCAN+rVV10", "program": "dft", "known_error": "In our tests on 74 crystals, 83 quadrupole couplings of various elements lay typically 10% from the measured ones, and within 25% four times in five, though small ones can be far off."}, "notes": ["The gradients are for atoms at rest. Vzz is the tensor's principal value of largest size. A coupling is the size of eQVzz/h, for the isotope's tabulated quadrupole moment Q (Stone, IAEA, INDC(NDS)-0833, 2021). A site's number counts its element's sites in the structure's order.", "Our tests had no ²H. Where water or a CH₃, NH₃ or NH₄ group turns, a measured coupling is an average, and can be far smaller.", "The remaining notes are on the crystal's structure and ground state.", "In a crystal of molecules, the gap in r²SCAN+rVV10 was typically 35 to 45% narrower than by G₀W₀ in our tests."], "caution": "Some of these results are doubtful; see the notes after them.", "structure": {"cell": {"a": 6.897, "b": 7.992, "c": 12.068, "alpha": 92.05, "beta": 95.9, "gamma": 104.4}, "sites": [["C", "2i", 0.0127, 0.0666, 0.219], ["C", "2i", 0.0146, 0.7915, 0.8391], ["C", "2i", 0.093, 0.0974, 0.8227], ["C", "2i", 0.1438, 0.8119, 0.9375], ["C", "2i", 0.1721, 0.5411, 0.6731], ["C", "2i", 0.2271, 0.1226, 0.9206], ["C", "2i", 0.2488, 0.9785, 0.9775], ["C", "2i", 0.2531, 0.9409, 0.5341], ["C", "2i", 0.277, 0.6419, 0.583], ["C", "2i", 0.3136, 0.1198, 0.5511], ["C", "2i", 0.3296, 0.8351, 0.606], ["C", "2i", 0.3459, 0.3014, 0.9612], ["C", "2i", 0.4501, 0.1988, 0.6407], ["C", "2i", 0.4673, 0.916, 0.697], ["C", "2i", 0.4729, 0.9053, 0.2858], ["H", "2i", 0.1142, 0.0852, 0.2955], ["H", "2i", 0.0705, 0.2087, 0.7794], ["H", "2i", 0.1583, 0.7004, 0.983], ["H", "2i", 0.155, 0.4027, 0.6574], ["H", "2i", 0.1856, 0.6035, 0.5027], ["H", "2i", 0.2532, 0.5826, 0.756], ["H", "2i", 0.2484, 0.3903, 0.9617], ["H", "2i", 0.3494, 0.9967, 0.0546], ["H", "2i", 0.362, 0.8444, 0.2164], ["H", "2i", 0.4169, 0.602, 0.5783], ["H", "2i", 0.423, 0.3041, 0.0451], ["H", "2i", 0.4595, 0.3515, 0.9053], ["H", "2i", 0.4682, 0.1647, 0.2473], ["H", "2i", 0.4981, 0.3386, 0.6515], ["O", "2i", 0.0311, 0.4332, 0.331], ["O", "2i", 0.0757, 0.543, 0.1439], ["O", "2i", 0.3259, 0.4156, 0.2497], ["S", "2i", 0.1196, 0.4147, 0.2161], ["F", "2i", 0.1241, 0.8725, 0.443], ["F", "2i", 0.2412, 0.2167, 0.4765]], "relaxed_in": "r²SCAN+rVV10", "starting_structure": "a measured one from the Crystallography Open Database"}, "values": {"sites": {"C1": {"Vzz_1e21_V_per_m2": 3.18, "asymmetry": 0.26}, "C2": {"Vzz_1e21_V_per_m2": -2.15, "asymmetry": 0.4}, "C3": {"Vzz_1e21_V_per_m2": 2.81, "asymmetry": 0.08}, "C4": {"Vzz_1e21_V_per_m2": 3.26, "asymmetry": 0.23}, "C5": {"Vzz_1e21_V_per_m2": 5.25, "asymmetry": 0.13}, "C6": {"Vzz_1e21_V_per_m2": 3.52, "asymmetry": 0.2}, "C7": {"Vzz_1e21_V_per_m2": 2.61, "asymmetry": 0.13}, "C8": {"Vzz_1e21_V_per_m2": 4.37, "asymmetry": 0.71}, "C9": {"Vzz_1e21_V_per_m2": -1.12, "asymmetry": 0.89}, "C10": {"Vzz_1e21_V_per_m2": 4.23, "asymmetry": 0.84}, "C11": {"Vzz_1e21_V_per_m2": 2.18, "asymmetry": 0.4}, "C12": {"Vzz_1e21_V_per_m2": 0.71, "asymmetry": 0.34}, "C13": {"Vzz_1e21_V_per_m2": 2.26, "asymmetry": 0.3}, "C14": {"Vzz_1e21_V_per_m2": 2.44, "asymmetry": 0.2}, "C15": {"Vzz_1e21_V_per_m2": 2.73, "asymmetry": 0.12}, "H1": {"Vzz_1e21_V_per_m2": 2.83, "asymmetry": 0.06, "isotope": "2H", "quadrupole_coupling_size_MHz": 0.196, "highest_NQR_line_MHz": 0.15}, "H2": {"Vzz_1e21_V_per_m2": 2.9, "asymmetry": 0.07, "isotope": "2H", "quadrupole_coupling_size_MHz": 0.201, "highest_NQR_line_MHz": 0.154}, "H3": {"Vzz_1e21_V_per_m2": 2.8, "asymmetry": 0.06, "isotope": "2H", "quadrupole_coupling_size_MHz": 0.194, "highest_NQR_line_MHz": 0.148}, "H4": {"Vzz_1e21_V_per_m2": 2.69, "asymmetry": 0.08, "isotope": "2H", "quadrupole_coupling_size_MHz": 0.186, "highest_NQR_line_MHz": 0.143}, "H5": {"Vzz_1e21_V_per_m2": 2.73, "asymmetry": 0.04, "isotope": "2H", "quadrupole_coupling_size_MHz": 0.188, "highest_NQR_line_MHz": 0.143}, "H6": {"Vzz_1e21_V_per_m2": 2.65, "asymmetry": 0.1, "isotope": "2H", "quadrupole_coupling_size_MHz": 0.183, "highest_NQR_line_MHz": 0.142}, "H7": {"Vzz_1e21_V_per_m2": 2.75, "asymmetry": 0.03, "isotope": "2H", "quadrupole_coupling_size_MHz": 0.19, "highest_NQR_line_MHz": 0.144}, "H8": {"Vzz_1e21_V_per_m2": 2.88, "asymmetry": 0.07, "isotope": "2H", "quadrupole_coupling_size_MHz": 0.199, "highest_NQR_line_MHz": 0.153}, "H9": {"Vzz_1e21_V_per_m2": 2.86, "asymmetry": 0.07, "isotope": "2H", "quadrupole_coupling_size_MHz": 0.197, "highest_NQR_line_MHz": 0.151}, "H10": {"Vzz_1e21_V_per_m2": 2.69, "asymmetry": 0.04, "isotope": "2H", "quadrupole_coupling_size_MHz": 0.186, "highest_NQR_line_MHz": 0.141}, "H11": {"Vzz_1e21_V_per_m2": 2.81, "asymmetry": 0.04, "isotope": "2H", "quadrupole_coupling_size_MHz": 0.194, "highest_NQR_line_MHz": 0.148}, "H12": {"Vzz_1e21_V_per_m2": 2.73, "asymmetry": 0.03, "isotope": "2H", "quadrupole_coupling_size_MHz": 0.189, "highest_NQR_line_MHz": 0.143}, "H13": {"Vzz_1e21_V_per_m2": 2.84, "asymmetry": 0.08, "isotope": "2H", "quadrupole_coupling_size_MHz": 0.196, "highest_NQR_line_MHz": 0.151}, "H14": {"Vzz_1e21_V_per_m2": 2.82, "asymmetry": 0.07, "isotope": "2H", "quadrupole_coupling_size_MHz": 0.195, "highest_NQR_line_MHz": 0.149}, "O1": {"Vzz_1e21_V_per_m2": 16.6, "asymmetry": 0.84, "Vzz_axis": "at 32° to its shortest bond (to C)", "isotope": "17O", "quadrupole_coupling_size_MHz": 10.3, "highest_NQR_line_MHz": 2.79}, "O2": {"Vzz_1e21_V_per_m2": 11.3, "asymmetry": 0.12, "Vzz_axis": "towards a neighbouring S", "isotope": "17O", "quadrupole_coupling_size_MHz": 6.98, "highest_NQR_line_MHz": 2.09}, "O3": {"Vzz_1e21_V_per_m2": 11.9, "asymmetry": 0.06, "Vzz_axis": "towards a neighbouring S", "isotope": "17O", "quadrupole_coupling_size_MHz": 7.36, "highest_NQR_line_MHz": 2.21}, "S": {"Vzz_1e21_V_per_m2": 7.29, "asymmetry": 0.18, "isotope": "33S", "quadrupole_coupling_size_MHz": 12.2, "highest_NQR_line_MHz": 6.15}, "F1": {"Vzz_1e21_V_per_m2": 28.0, "asymmetry": 0.12}, "F2": {"Vzz_1e21_V_per_m2": 27.8, "asymmetry": 0.13}}}, "ground_state": {"method": "r²SCAN+rVV10", "program": "dft", "energy_above_hull_meV_per_atom": 230, "magnetic_order": "none"}, "notes_on_the_results": {"notes": ["By Löwdin's projections, O1's p orbital along the axis of Vzz holds 1.30 electrons, and the two across it 1.76 each on average; O2's p orbital along the axis of Vzz holds 1.46 electrons, and the two across it 1.75 each on average; O3's p orbital along the axis of Vzz holds 1.46 electrons, and the two across it 1.75 each on average. These counts move charge from anions to cations, so they compare only between sites with like neighbours, and to about 0.03 electron. In our tests such counts followed large changes of a gradient, but not always those of about 10%.", "Where the asymmetry is near 1, Vzz's sign and axis say little.", "The remaining notes are on the crystal's structure and ground state.", "Its volume ends 16% smaller and its cell's a ends 8% shorter than in the measured structure from which it began. The calculation leaves out thermal and zero-point expansion."]}, "run_times": {"this_property": ["r²SCAN+rVV10 single point with electric field gradients (70 atoms, 72 k-points): 61 s on 16 vCPUs (Intel Xeon).", "r²SCAN+rVV10 single point (70 atoms, 72 k-points): 38 s on 16 vCPUs (AMD EPYC).", "Together these used 26 vCPU-minutes."]}}